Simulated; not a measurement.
{"formula": "PtSb2", "space_group": "Pa-3", "property": "relaxed structure and ground state", "method": {"name": "r²SCAN+D3", "program": "dft", "in_general": "The crystal is relaxed with density functional theory in a plane-wave PAW code, using r²SCAN+D3, with spin. That is r²SCAN, a meta-GGA functional, with the D3(BJ) correction for dispersion forces. DFT starts from a learned potential's guess (PET-MAD or PET-OMat) where that lies near the starting structure, and from the starting structure too where the guess goes far. A few collinear magnetic orders are tried wherever a moment survives, and the relaxation keeps the starting symmetry unless such an order lowers it. All this is at 0 K, for perfectly ordered crystals, without zero-point energy, spin–orbit coupling or a Hubbard U. D3 adds an attraction between pairs of atoms, whose strength goes by their elements and their numbers of neighbours. It is used with Becke–Johnson damping and without its three-body term. D4 has one, but its pair terms differ too, since they depend on charges and have other fitted numbers. In the binding between layers, chains or molecules, that difference outweighed the triples in about half of 38 crystals that we compared. For some elements the pairs' strength can change abruptly with the number of neighbours, which put steps of up to 75 meV per atom in the energies of their measured crystals as we scaled the cells. Such steps turned up with Cr, Mn, Fe, Co, Ni, Ge, Mo, Tc, Ru, Pd, In, Sn, W, Re, Tl and Pb, though seldom with some of them."}, "values": {"volume_Å3_per_atom": 22.55, "density_g_per_cm3": 10.76, "formation_energy_eV_per_atom": -0.541, "band_gap_eV": 0.0, "magnetic_order": "none"}, "structure": {"cell": {"a": 6.468}, "sites": [["Pt", "4a", 0, 0, 0], ["Sb", "8c", 0.3753, 0.3753, 0.3753]], "relaxed_in": "r²SCAN+D3", "starting_structure": "a measured one from the Crystallography Open Database", "before_relaxation": {"space_group": "Pa-3", "cell": {"a": 6.442}, "sites": [["Pt", "4a", 0, 0, 0], ["Sb", "8c", 0.3753, 0.3753, 0.3753]]}}, "measured": ["Measured at an unlisted temperature: a = 6.442 Å (Zeitschrift für anorganische und allgemeine Chemie, 1994; COD 9012348). The relaxed volume is 1.2% larger. In the measured cell, the relaxed fractional coordinates put every atom within 0.01 Å of its measured place."], "notes_on_the_results": {"notes": ["Relaxed PtSb₂: space group Pa-3, 12 atoms in the primitive cell, 22.55 Å³ per atom, 10.76 g/cm³", "Neighbours: Pt has 6 Sb at 2.68 Å [octahedron, angles 85 to 95°]. Sb has 3 Pt at 2.68 Å and 1 Sb at 2.79 Å.", "Formation energy: −0.541 eV per atom, from fcc Pt (space group Fm-3m) and rhombohedral Sb (space group R-3m).", "Magnetism: no moments. No lower state came from starting with parallel spins.", "Band gap (r²SCAN+D3): none, or under 0.05 eV, as the valence and conduction bands touch or nearly do. They are at most 0.03 eV apart, and the search goes no further. The density of states at the Fermi level, averaged over about 0.1 eV, is 0.04 per eV per atom."]}, "run_times": {"this_calculation": ["r²SCAN+D3 single point, 5 runs (12 atoms): from 7 s (128 k-points, light settings) to 33 s (128 k-points, spin-polarised, light settings) on 4 vCPUs (Intel Xeon), summing to 1.7 min.", "r²SCAN+D3 relaxation, 2 runs (12 atoms): 50 s (128 k-points, 4 steps) and 56 s (5×5×5 k-mesh, 5 steps) on 4 vCPUs (Intel Xeon).", "r²SCAN+D3 single point with band energies, 2 runs (12 atoms, 250 k-points): 9 s (bands at 59 k-points) and 15 s (bands at 165 k-points) on 16 vCPUs (Intel Xeon).", "r²SCAN+D3 single point with band energies, 2 runs (12 atoms, 250 k-points): 18 s (bands at 17 k-points) and 54 s (bands at 37 k-points) on 4 vCPUs (Intel Xeon).", "s-dftd3, D3 dispersion energies at several volumes (12 atoms): 1 s on 4 vCPUs (AMD EPYC).", "Together these used 25 vCPU-minutes."]}}